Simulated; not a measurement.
{"material": "P-42₁c Pd₄S(001) on I4/mmm VNi₃(001)", "family": "joints between two conductors", "design": {"substrate": "VNi3", "film": "Pd4S", "fit": 1}, "method": "One abrupt interface between two stoichiometric slabs in vacuum, at 0 K, with the film strained to the substrate. Indices are on the axes of each space group's standard setting. Each crystal was relaxed beforehand in r²SCAN+rVV10 in VASP. The learned potential PET-MAD ranked its faces and endings, and with D3 chose the arrangement, and but for magnetic metals and some other magnets set the film's thinning and inner displacements and each slab's far face, which DFT holds as they are. r²SCAN+rVV10 in our DFT code (PAW, 480 eV, dipole correction) relaxed up to 6 Å on each side of the interface, and the same atoms of each slab alone, for up to three pairs of endings. The values are those of the pair with the highest work of separation less the cost of its two cuts, which is the potential's less what the bare slabs gain in DFT.", "check_against_measurements": {"summary": "The works were compared with published values for 30 pairs. The 6 pairs of solid elements, whose values rest on estimated surface energies, were 0.27 J/m² off (root mean square), but the 24 of a metal on a carbide, nitride or boride, mostly measured as liquid drops and then raised by 28% (the median by which the solid metals' calculated surface energies exceed their liquids' measured surface tensions), were 1.3 J/m² too high on average, and their differences hardly beat predicting none (1.15 against 1.26 J/m²). The work functions of 41 faces, nearly all of elements, were 0.31 eV off, and 0.11 eV too low on average. Works between other compounds, and the distance, are unchecked. About a fifth of the library was added after this comparison: most of its magnets, ordered alloys and semimetals, every crystal of over 24 atoms, and those with Pr, Nd or a noble gas.", "properties": {"work of separation": {"bar": "missed, with an error in a change of 1.18 J/m², against a bar of 0.45 and 1.44 for predicting no change", "least_change_taken_as_resolved": "1.45 J/m²"}, "contact potential": {"bar": "missed, with an error in a change of 0.41 eV, against a bar of 0.30 and 0.82 for predicting no change", "least_change_taken_as_resolved": "0.45 eV"}}}, "warnings": ["Nothing tests how far the two crystals would react in time, or whether this interface could be grown. Other faces, endings or oxygen contents can give very different values."], "substrate": {"formula": "VNi3", "space_group": "I4/mmm", "lattice_lengths_A": [3.484, 3.484, 7.109], "face": "(001)", "cells_in_the_ending": 1, "outer_planes_before_relaxing": "VNi, Ni₂ at 1.8 Å", "on_the_relaxed_bare_face": "each element's outermost atom lies at a depth of 0.0 Å for V and 0.1 Å for Ni", "bare_work_function_eV": 4.85}, "film": {"formula": "Pd4S", "space_group": "P-42_1c", "lattice_lengths_A": [5.136, 5.136, 5.599], "face": "(001)", "cells_in_the_ending": 1, "outer_planes_before_relaxing": "Pd₂, Pd₂ at 1.0 Å, S at 1.9 Å, Pd₂ at 2.8 Å", "on_the_relaxed_bare_face": "each element's outermost atom lies at a depth of 0.0 Å for Pd and 1.7 Å for S", "note": "The lattice lengths are the unstrained crystal's, and the bare levels the strained film's.", "bare_work_function_eV": 4.65}, "fit": "1 cell of Pd₄S(001) on 2 of VNi₃(001), with [100] along [110], in 24.3 Å² and 57 atoms; the film is strained by −4.1% and −4.1% in the plane and +6.7% along its normal", "values": {"work_of_separation_J_per_m2": 4.62, "shortest_distance_across_A": 2.44, "contact_potential_eV": -0.2}, "standard_errors": {}, "definitions": {"work_of_separation_J_per_m2": "The energy to part the interface into two relaxed slabs, with the film still strained.", "shortest_distance_across_A": "The shortest distance between an atom of the substrate and one of the film.", "contact_potential_eV": "The film's work function less the substrate's, on the bare faces that join."}, "search": ["the learned potential PET-MAD, with D3's dispersion, relaxed 48 placings of 6 pairs of endings, and has a work of separation of 4.86 J/m² for this one", "VNi₃ ends, before relaxing and in one cell of its face, in VNi, Ni₂ at 1.8 Å", "Pd₄S ends, before relaxing and in one cell of its face, in Pd₂, Pd₂ at 1.0 Å, S at 1.9 Å, Pd₂ at 2.8 Å"], "other_endings": ["in the same DFT with Pd₄S ending in Pd₂, S at 0.9 Å, Pd₂ at 1.8 Å, Pd₂ at 2.8 Å, which ranks 0.64 J/m² behind: contact potential −0.08 eV and work of separation 3.90 J/m², with a bare work function of 4.77 eV for Pd₄S and S–V nearest across (its joined cell's furthest atom, of Pd, moved 0.27 Å)", "in the same DFT with VNi₃ ending in Ni₂, VNi at 1.8 Å, which ranks 0.70 J/m² behind: contact potential +0.05 eV and work of separation 3.92 J/m², with a bare work function of 4.60 eV for VNi₃ and Pd–Ni nearest across (its joined cell's furthest atom, of Ni, moved 0.22 Å)"], "bonding": "shortest distance across 2.44 Å (Pd–V, the film's atom first); contacts within 1.17 times their covalent radii and 0.7 Å of both atoms' shortest: Pd–V 24.7 per nm² at 2.44–2.87 Å, Pd–Ni 24.7 per nm² at 2.48–2.95 Å", "structure": {"cell_A": [[3.484, 3.484, 0.0], [-3.484, 3.484, 0.0], [0.0, 0.0, 40.96]], "symbols": "Ni Ni V Ni Ni Ni V Ni Ni Ni V Ni Ni Ni V Ni Ni Ni V Ni Ni Ni V Ni Ni Ni V Ni Ni Ni V Ni S Pd Pd Pd Pd S Pd Pd Pd Pd S Pd Pd Pd Pd S Pd Pd Pd Pd S Pd Pd Pd Pd", "substrate_atoms": 32, "positions_from_the_learned_potential_A": [[0.0, 1.74, 6.62], [-1.74, 3.48, 6.62], [-1.74, 5.23, 8.27], [-0.0, 0.0, 8.27], [-1.74, 3.48, 10.06], [0.0, 1.74, 10.06], [0.0, 0.0, 11.82], [1.74, 1.74, 11.82], [0.0, 1.74, 13.59], [-1.74, 3.48, 13.59], [1.74, 1.74, 15.33], [0.0, 0.0, 15.39], [-1.72, 3.51, 17.15], [0.02, 1.78, 17.13], [3.48, 3.49, 18.73], [-1.74, 5.22, 19.04], [0.0, 5.23, 6.62], [1.74, 3.48, 6.62], [-1.74, 1.74, 8.27], [-0.0, 3.48, 8.27], [1.74, 3.48, 10.06], [0.0, 5.23, 10.06], [0.0, 3.48, 11.82], [-1.74, 1.74, 11.82], [-0.0, 5.23, 13.59], [1.74, 3.48, 13.59], [-1.74, 1.74, 15.38], [0.0, 3.48, 15.34], [1.71, 3.45, 17.14], [-0.02, 5.19, 17.13], [0.01, 3.5, 19.09], [1.74, 5.22, 18.77], [-1.72, 1.74, 34.34], [1.34, 3.15, 33.56], [-1.3, 3.83, 33.56], [0.31, 5.64, 32.53], [-0.27, 1.34, 32.52], [-1.73, 5.24, 31.5], [-1.33, 3.16, 30.63], [1.36, 3.83, 30.63], [0.33, 1.36, 29.49], [-0.3, 5.64, 29.49], [-1.73, 1.75, 28.58], [1.36, 3.19, 27.66], [-1.33, 3.8, 27.67], [0.32, 5.64, 26.51], [-0.29, 1.36, 26.5], [-1.73, 5.24, 25.63], [-1.35, 3.18, 24.68], [1.35, 3.81, 24.69], [0.38, 1.37, 23.49], [-0.38, 5.62, 23.5], [-1.74, 1.75, 22.78], [1.39, 3.26, 21.56], [-1.38, 3.73, 21.56], [0.21, 5.57, 20.7], [-0.2, 1.42, 20.7]], "relaxed_positions_A": [[0.0, 1.74, 6.62], [-1.74, 3.48, 6.62], [-1.74, 5.23, 8.27], [-0.0, 0.0, 8.27], [-1.74, 3.48, 10.06], [0.0, 1.74, 10.06], [0.0, 0.0, 11.82], [1.74, 1.74, 11.82], [0.0, 1.74, 13.59], [-1.74, 3.48, 13.59], [1.74, 1.74, 15.33], [0.0, 0.0, 15.39], [-1.71, 3.51, 17.15], [0.02, 1.77, 17.13], [3.48, 3.49, 18.73], [-1.74, 5.22, 19.06], [0.0, 5.23, 6.62], [1.74, 3.48, 6.62], [-1.74, 1.74, 8.27], [-0.0, 3.48, 8.27], [1.74, 3.48, 10.06], [0.0, 5.23, 10.06], [0.0, 3.48, 11.82], [-1.74, 1.74, 11.82], [0.0, 5.23, 13.59], [1.74, 3.48, 13.59], [-1.74, 1.74, 15.37], [-0.0, 3.48, 15.35], [1.71, 3.46, 17.15], [-0.02, 5.2, 17.13], [0.0, 3.49, 19.08], [1.74, 5.23, 18.78], [-1.73, 1.74, 34.37], [1.33, 3.14, 33.58], [-1.31, 3.82, 33.58], [0.3, 5.63, 32.55], [-0.28, 1.34, 32.55], [-1.74, 5.23, 31.52], [-1.34, 3.16, 30.66], [1.35, 3.82, 30.65], [0.32, 1.35, 29.51], [-0.31, 5.63, 29.51], [-1.74, 1.75, 28.61], [1.35, 3.19, 27.69], [-1.34, 3.8, 27.69], [0.31, 5.63, 26.54], [-0.3, 1.35, 26.53], [-1.74, 5.23, 25.61], [-1.35, 3.17, 24.71], [1.35, 3.82, 24.71], [0.37, 1.37, 23.52], [-0.37, 5.62, 23.52], [-1.74, 1.75, 22.75], [1.4, 3.24, 21.57], [-1.4, 3.73, 21.57], [0.22, 5.56, 20.71], [-0.21, 1.42, 20.71]], "largest_force_eV_per_A": 0.007}, "run_times": ["structure search with the learned potential PET-MAD and D3 (57 atoms): 195 s on 16 vCPUs (AMD EPYC).", "r²SCAN+rVV10 relaxation of a slab in our DFT code, 7 runs (25 to 57 atoms): 42 to 422 s each on 16 vCPUs (Intel Xeon).", "r²SCAN+rVV10 single point of a slab in our DFT code, 7 runs (25 to 57 atoms): 56 to 548 s each on 16 vCPUs (AMD EPYC, Intel Xeon)."]}